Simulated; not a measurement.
{"formula": "VNi5Rh6", "space_group": "Immm", "property": "relaxed structure and formation energy", "method": {"name": "r²SCAN", "program": "dft", "known_error": "On magnetic metals in our tests, it missed measured formation enthalpies by 0.08 eV per atom and volumes by 2% on average. Its competing phases and elements may have used any of our builds. Put on one zero, their energies agreed within 0.13 meV per atom in nine of ten, but about one magnetic run in fifty ended in another state."}, "notes": ["A learned potential took the relaxation's first steps, and DFT finished it. No distortion of lower symmetry was looked for, except any that an order of spins or orbitals brings, so the crystal may be unstable against one.", "The hull is built from a list of measured and predicted phases of these elements, in the same method. Most of those were relaxed by a learned potential and then loosely by DFT, which in a few left the potential's cell as it was.", "In our tests the cohesive energies of 22 transition metals missed by 0.4 eV per atom on average, and a compound carries its elements' errors in proportion.", "The states at the Fermi level are averaged over about 0.1 eV.", "A label such as Ni1 counts that element's sites, in the structure's order.", "The formation energy is relative to bcc V, ferromagnetic fcc Ni and fcc Rh.", "Our list of phases has no other structure of this formula, so none was compared.", "r²SCAN can give a metal moments that are too large, or that the real one lacks, and can choose the wrong order."], "structure": {"cell": {"a": 3.75, "b": 7.159, "c": 11.192}, "sites": [["V", "2a", 0, 0, 0], ["Ni", "2d", 0.5, 0, 0.5], ["Ni", "4i", 0, 0, 0.3356], ["Ni", "4j", 0.5, 0, 0.1679], ["Rh", "4h", 0, 0.2542, 0.5], ["Rh", "8l", 0, 0.2478, 0.1672]], "relaxed_in": "r²SCAN", "before_relaxation": {"source": "a calculated one from the Alexandria database", "space_group": "Immm", "cell": {"a": 3.79, "b": 7.163, "c": 11.324}, "sites": [["V", "2a", 0, 0, 0], ["Ni", "2d", 0.5, 0, 0.5], ["Ni", "4i", 0, 0, 0.3367], ["Ni", "4j", 0.5, 0, 0.1636], ["Rh", "4h", 0, 0.2526, 0.5], ["Rh", "8l", 0, 0.2475, 0.1669]]}}, "values": {"formation_energy_eV_per_atom": -0.095, "energy_above_hull_meV_per_atom": 51, "cohesive_energy_eV_per_atom": 5.14, "band_gap_eV": 0.0, "states_at_fermi_level_per_eV_per_atom": 0.98, "unenhanced_sommerfeld_coefficient_mJ_per_K2_per_mol_of_atoms": 2.31, "density_g_per_cm3": 10.63, "volume_Å3_per_atom": 12.52, "magnetic_order": "ferrimagnetic", "kind_of_order_is_decided_in_this_method": true, "net_moment_μB_per_formula_unit": 7.06, "dimensions_of_bonding": 3, "is_polar": false, "nearest_neighbours_Å": {"Ni–Rh": 2.57, "V–Rh": 2.57}, "neighbours": {"V": "8 Rh (4 at 2.57 and 4 at 2.58 Å) and 4 Ni at 2.65 Å [cuboctahedron]", "Ni1": "8 Rh (4 at 2.60 and 4 at 2.61 Å) and 4 Ni at 2.63 Å [cuboctahedron]", "Ni2": "8 Rh (4 at 2.59 and 4 at 2.60 Å) and 4 Ni (2 at 2.63 and 2 at 2.65 Å) [cuboctahedron]", "Ni3": "8 Rh (2 at 2.57 and 6 at 2.58 Å), 2 Ni at 2.65 Å and 2 V at 2.65 Å [cuboctahedron]", "Rh1": "2 V at 2.57 Å, 6 Ni (2 at 2.57, 2 at 2.59 and 2 at 2.61 Å) and 4 Rh at 2.65 Å [cuboctahedron]", "Rh2": "1 V at 2.58 Å, 7 Ni (3 at 2.58, 1 at 2.59 and 3 at 2.60 Å) and 4 Rh (2 at 2.64 and 2 at 2.65 Å) [cuboctahedron]"}, "shortest_distances_of_other_pairs_Å": {"V–V": 3.75}, "lowest_mixture_of_other_formulas": [{"formula": "VRh5", "space_group": "Cmmm", "share_of_atoms": 0.5, "formation_energy_eV_per_atom": -0.291, "structure_is_from": "OQMD"}, {"formula": "Ni4Rh", "space_group": "I4/m", "share_of_atoms": 0.417, "formation_energy_eV_per_atom": -0.002, "structure_is_from": "Alexandria"}, {"formula": "Ni", "share_of_atoms": 0.083}], "energy_above_that_mixture_meV_per_atom": 51}, "run_times": {"relaxation_and_ground_state": ["The learned potential PET-OMat, first guess at the structure, which DFT may not use (12 atoms): 7 s on 4 vCPUs (Intel Xeon).", "r²SCAN single point (12 atoms, 72 k-points, spin-polarised): 58 s on 4 vCPUs (Intel Xeon).", "r²SCAN relaxation, 4 runs (spin-polarised): from 18 s (12 atoms, 288 k-points, 5 steps) to 1.8 min (24 atoms, 120 k-points, 5 steps) on 16 vCPUs, summing to 4.0 min.", "r²SCAN single point (12 atoms, 288 k-points, light settings): 19 s on 4 vCPUs (Intel Xeon).", "r²SCAN single point, 60 runs (spin-polarised): from 6 s (12 atoms, 288 k-points, light settings) to 2.4 min (24 atoms, 144 k-points, light settings) on 16 vCPUs, summing to 29 min.", "r²SCAN single point with band energies (12 atoms, 675 k-points, bands at 233 k-points, spin-polarised): 73 s on 16 vCPUs (Intel Xeon).", "Together these used 9.1 vCPU-hours."]}}